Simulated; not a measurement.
{"material": "amorphous SiO₂/largely crystalline HfO₂ with an oxide layer of Ac", "family": "dipole layers between amorphous silica and largely crystalline hafnia", "design": {"dopant": "Ac", "codopant": null, "share": 50}, "added_cations_1e14_per_cm2": {"Ac": 7.26}, "method": "Learned potentials made this structure. NEP89 quenched the two films, and PET-MAD relaxed them, and then, with every mass set to 25 u, melted the middle of the stack at 5000 K, held it at 3200 K for 4.5 ps, cooled it to 1400 K in 9 ps and then to 100 K, and relaxed it. r²SCAN at 500 eV (PAW, Γ point, dipole correction) then relaxed it for up to 12 steps, towards 0.12 eV/Å. Atoms tagged 0 stayed where the potentials put them, and those tagged 2 moved as one body. The undoped stacks' and crystalline oxides' values were calculated beforehand in the DFT code, with the same PAW files. A threshold shift is the vacuum step of a blank, which is the same stack with a layer of HfO₂, less this stack's.", "check_against_measurements": "This method missed its check: for six elements, differences between mean shifts were 0.32 V off, where 0.25 was allowed and predicting no change gives 0.44. That supports a large change's direction, and not its size. The other quantities are unchecked. No measured shift was compared for Ac.", "limits": "There is no silicon channel, gate metal or fixed charge, and the layer was put at the interface by hand. The potentials have no explicit long-range electrostatics. PET-MAD's energies favour large dipoles more than r²SCAN's do, so it probably exaggerates differences between layers. The slab's free faces can set its gap. The melt's height is fixed by an assumed volume for each oxide, which the added thickness mostly repeats.", "note": "This is one small glass. Its step scatters from glass to glass by 0.6 to 1.2 V, depending on the layer, so only the mean of many is a prediction. A state's shares are as the DFT code divides it among the atoms, and another division would give other shares.", "zero_of_the_shifts": "The blank only adds HfO₂ to HfO₂, which should shift nothing, yet its vacuum step lies 0.26 ± 0.05 V from that of the stack with no layer, for an unknown cause. So the zero of these shifts is unsure by about that much, and those from the blank were mostly more negative than the measured ones.", "threshold_shift_of_all_cells_V": {"mean": -0.705, "standard_error": 0.076, "cells": 128, "mean_from_the_stack_with_no_layer": -0.44}, "r2SCAN": {"vacuum_step_hafnia_less_silica_eV": -1.125, "slab_gap_eV": 4.23, "highest_filled_state_shares": {"Si": 0.02, "O": 0.95, "Hf": 0.0, "Ac": 0.03}, "lowest_empty_state_shares": {"Si": 0.02, "O": 0.56, "Hf": 0.3, "Ac": 0.12}, "threshold_shift_V": -0.48, "largest_force_left_eV_per_angstrom": 0.111, "dopants": {"Ac": {"effective_coordination_number": 5.39, "oxygen_bond_angstrom": 2.538, "share_of_its_oxygens_on_Si": 0.54, "share_of_its_oxygens_on_Hf": 0.66}}, "Si_O_Si_bridges": 38, "oxygens_on_one_Si": 20, "O_O_bonds": 0}, "structure_from_the_learned_potentials": {"cell_angstrom": [10.5, 10.5, 30.0], "elements": "Si Si O O Si O O Si O Si Si Si O O O O Si Si O O O O Si O O O O O Si O Si O O O O O Si O Si O Si O O O O O O O O O Si O Si Si Si Si O Si O O O O O Si Si O O O O O O Si O Hf O Hf O O O O O O O O O Hf O Hf Hf O O O O O O Hf Hf O Hf Hf O O O O O O Hf Hf O Hf Hf Hf O O Hf O Hf O O Hf O Hf O O Hf Hf O Hf O O O O O O Hf O O O O Hf O Hf O O O Ac Ac O Ac Ac O O O O O O Ac O Ac Ac O O Ac O", "tags": "01100001000110100010110101011010010101101011100000010111000111101101010122212111112121121221121211112112222111212221222222221211222111221122111111111111111111111111", "positions_angstrom": [[4.136, 7.156, 6.334], [7.491, 8.469, 15.087], [7.604, 3.132, 11.325], [8.192, 3.64, 8.653], [0.783, 10.255, 5.986], [3.46, 0.611, 9.019], [5.888, 6.121, 8.553], [2.36, 5.16, 17.686], [10.328, 5.417, 7.931], [1.398, 2.364, 6.48], [1.23, 7.497, 5.906], [9.675, 7.502, 13.605], [7.353, 7.639, 11.05], [1.045, 3.868, 6.056], [2.685, 2.658, 10.284], [9.166, 0.664, 8.852], [3.33, 0.616, 7.411], [4.938, 7.411, 8.95], [6.846, 7.024, 15.42], [4.761, 0.127, 6.872], [6.385, 0.799, 11.575], [8.59, 2.148, 15.082], [5.347, 4.935, 7.531], [3.146, 0.172, 11.537], [4.253, 4.158, 8.44], [5.54, 2.182, 15.367], [7.31, 9.97, 7.087], [1.489, 6.544, 9.823], [8.746, 6.899, 10.786], [4.71, 5.647, 6.215], [8.629, 3.736, 10.204], [0.608, 2.029, 7.861], [0.932, 1.259, 5.351], [0.996, 0.71, 10.141], [3.703, 7.352, 7.893], [0.904, 8.709, 17.975], [5.804, 9.42, 7.156], [5.247, 2.93, 10.37], [9.947, 2.496, 14.242], [8.168, 1.87, 6.706], [10.431, 1.591, 9.277], [9.794, 10.191, 6.583], [0.518, 8.153, 14.182], [8.435, 8.987, 16.29], [5.417, 2.901, 12.927], [0.265, 6.257, 5.462], [1.03, 7.616, 7.535], [5.348, 8.243, 6.088], [2.071, 10.156, 7.005], [5.714, 8.797, 8.659], [7.937, 3.423, 7.079], [9.991, 2.842, 10.219], [8.584, 0.428, 7.33], [2.598, 1.018, 10.306], [3.895, 3.685, 9.94], [2.784, 6.476, 10.827], [6.418, 3.913, 6.902], [10.377, 4.962, 6.369], [2.784, 7.264, 5.478], [4.158, 7.449, 10.401], [8.349, 8.437, 13.691], [8.758, 5.283, 10.615], [0.45, 3.09, 15.482], [0.256, 6.779, 8.7], [6.19, 2.38, 11.542], [9.804, 7.113, 12.042], [2.973, 2.084, 6.782], [9.512, 7.471, 9.446], [0.846, 8.879, 5.135], [0.136, 1.26, 13.509], [8.918, 4.305, 6.124], [4.487, 2.236, 14.089], [3.588, 0.367, 24.801], [10.208, 7.364, 23.337], [6.074, 2.115, 23.037], [7.809, 4.421, 18.809], [6.072, 5.614, 23.044], [7.063, 2.841, 17.646], [7.465, 0.536, 19.84], [10.378, 3.821, 21.176], [6.549, 8.529, 19.114], [9.428, 2.433, 19.077], [0.823, 9.113, 23.045], [6.354, 5.719, 19.233], [0.82, 5.616, 23.05], [5.093, 2.905, 17.268], [2.295, 3.233, 20.184], [2.295, 2.116, 24.429], [3.011, 9.087, 20.844], [8.836, 3.864, 24.806], [8.797, 2.12, 22.842], [4.833, 7.417, 21.174], [1.21, 1.27, 18.044], [3.55, 2.122, 22.845], [2.239, 0.468, 20.536], [10.208, 3.865, 23.334], [0.765, 1.957, 19.976], [3.77, 8.984, 16.334], [0.372, 5.688, 20.533], [8.39, 1.97, 20.812], [6.073, 9.114, 23.042], [3.739, 1.205, 16.881], [3.567, 5.809, 18.6], [3.548, 9.113, 22.848], [3.586, 3.864, 24.804], [8.794, 5.614, 22.849], [2.294, 5.614, 24.434], [5.731, 10.328, 19.268], [1.929, 5.85, 16.269], [1.976, 2.14, 16.291], [2.294, 9.113, 24.432], [2.294, 9.905, 17.539], [8.837, 0.367, 24.796], [8.835, 7.365, 24.807], [7.543, 9.113, 24.43], [10.068, 7.325, 21.277], [10.211, 0.365, 23.329], [6.395, 3.863, 24.855], [3.545, 5.614, 22.847], [7.545, 2.116, 24.426], [3.585, 7.364, 24.802], [4.961, 0.365, 23.331], [6.398, 0.367, 24.855], [1.145, 3.863, 24.861], [3.897, 5.766, 20.656], [7.543, 5.613, 24.432], [1.027, 5.322, 18.601], [3.804, 2.119, 20.736], [1.148, 0.366, 24.855], [1.145, 7.367, 24.865], [6.395, 7.365, 24.858], [9.813, 3.842, 13.376], [4.739, 0.132, 21.145], [10.11, 0.801, 21.138], [4.957, 3.864, 23.33], [8.797, 9.111, 22.847], [4.657, 3.941, 21.212], [8.534, 5.085, 16.976], [0.823, 2.116, 23.042], [4.958, 7.362, 23.331], [4.912, 1.908, 19.112], [4.944, 10.451, 15.75], [7.467, 3.646, 20.608], [2.242, 6.998, 20.731], [6.262, 9.43, 14.574], [7.536, 4.513, 15.019], [1.664, 10.078, 13.39], [2.915, 3.643, 17.381], [5.78, 9.182, 11.925], [10.078, 6.96, 17.034], [4.16, 0.631, 13.941], [3.09, 2.967, 14.495], [1.631, 0.216, 15.727], [9.14, 5.891, 19.442], [3.759, 9.272, 18.999], [6.218, 0.132, 17.28], [8.595, 0.918, 17.211], [3.469, 4.995, 10.784], [5.39, 7.024, 17.428], [1.34, 5.147, 13.911], [5.449, 4.729, 16.551], [9.536, 6.201, 14.583], [7.616, 7.288, 20.846], [2.422, 6.782, 12.351]]}, "structure_after_r2SCAN": {"cell_angstrom": [10.5, 10.5, 30.0], "elements": "Si Si O O Si O O Si O Si Si Si O O O O Si Si O O O O Si O O O O O Si O Si O O O O O Si O Si O Si O O O O O O O O O Si O Si Si Si Si O Si O O O O O Si Si O O O O O O Si O Hf O Hf O O O O O O O O O Hf O Hf Hf O O O O O O Hf Hf O Hf Hf O O O O O O Hf Hf O Hf Hf Hf O O Hf O Hf O O Hf O Hf O O Hf Hf O Hf O O O O O O Hf O O O O Hf O Hf O O O Ac Ac O Ac Ac O O O O O O Ac O Ac Ac O O Ac O", "tags": "01100001000110100010110101011010010101101011100000010111000111101101010122212111112121121221121211112112222111212221222222221211222111221122111111111111111111111111", "positions_angstrom": [[4.136, 7.156, 6.334], [7.49, 8.786, 14.948], [7.634, 3.232, 11.336], [8.192, 3.64, 8.653], [0.783, 10.255, 5.986], [3.46, 0.611, 9.019], [5.888, 6.121, 8.553], [2.374, 5.472, 17.719], [10.328, 5.417, 7.931], [1.398, 2.364, 6.48], [1.23, 7.497, 5.906], [9.652, 7.661, 13.593], [7.341, 7.626, 11.018], [1.045, 3.868, 6.056], [2.73, 2.657, 10.307], [9.166, 0.664, 8.852], [3.33, 0.616, 7.411], [4.938, 7.411, 8.95], [6.629, 7.417, 15.08], [4.761, 0.127, 6.872], [6.374, 0.937, 11.633], [8.484, 2.593, 15.046], [5.347, 4.935, 7.531], [3.191, 0.168, 11.538], [4.253, 4.158, 8.44], [5.538, 2.573, 15.332], [7.31, 9.97, 7.087], [1.498, 6.543, 9.801], [8.759, 6.933, 10.776], [4.71, 5.647, 6.215], [8.659, 3.775, 10.199], [0.608, 2.029, 7.861], [0.932, 1.259, 5.351], [1.013, 0.728, 10.153], [3.703, 7.352, 7.893], [1.002, 9.003, 17.944], [5.804, 9.42, 7.156], [5.297, 3.003, 10.336], [9.904, 2.796, 14.25], [8.168, 1.87, 6.706], [10.437, 1.592, 9.285], [9.794, 10.191, 6.583], [0.553, 8.25, 14.11], [8.39, 9.194, 16.224], [5.395, 3.161, 12.872], [0.265, 6.257, 5.462], [1.03, 7.616, 7.535], [5.348, 8.243, 6.088], [2.071, 10.156, 7.005], [5.714, 8.797, 8.659], [7.937, 3.423, 7.079], [10.004, 2.852, 10.208], [8.584, 0.428, 7.33], [2.625, 1.019, 10.321], [3.913, 3.714, 9.954], [2.796, 6.514, 10.804], [6.418, 3.913, 6.902], [10.377, 4.962, 6.369], [2.784, 7.264, 5.478], [4.163, 7.467, 10.383], [8.407, 8.717, 13.58], [8.831, 5.328, 10.542], [0.375, 3.263, 15.578], [0.256, 6.779, 8.7], [6.205, 2.512, 11.563], [9.771, 7.145, 12.061], [2.973, 2.084, 6.782], [9.537, 7.518, 9.439], [0.846, 8.879, 5.135], [-0.016, 1.455, 13.603], [8.918, 4.305, 6.124], [4.462, 2.563, 14.068], [3.69, 0.75, 24.836], [10.31, 7.748, 23.373], [6.176, 2.499, 23.073], [7.602, 4.959, 18.93], [6.174, 5.998, 23.08], [7.112, 3.388, 17.626], [7.516, 0.907, 19.957], [10.4, 4.203, 21.244], [6.666, 8.95, 19.043], [9.588, 2.616, 19.088], [0.925, 9.496, 23.081], [6.093, 6.127, 19.526], [0.922, 5.999, 23.086], [5.082, 3.227, 17.259], [2.318, 3.439, 20.197], [2.397, 2.499, 24.465], [3.187, 9.312, 20.858], [8.938, 4.247, 24.842], [8.899, 2.504, 22.877], [4.93, 7.907, 21.234], [1.345, 1.459, 18.042], [3.652, 2.505, 22.881], [2.357, 0.71, 20.591], [10.31, 4.248, 23.37], [0.921, 2.074, 19.954], [3.946, 9.309, 16.282], [0.391, 6.02, 20.557], [8.545, 2.348, 20.811], [6.175, 9.497, 23.078], [3.796, 1.52, 16.86], [3.601, 6.146, 18.578], [3.65, 9.496, 22.884], [3.688, 4.248, 24.839], [8.896, 5.997, 22.885], [2.396, 5.997, 24.47], [5.802, 10.74, 19.249], [1.902, 6.142, 16.313], [2.002, 2.411, 16.283], [2.396, 9.497, 24.468], [2.425, 10.163, 17.501], [8.938, 0.751, 24.832], [8.937, 7.748, 24.843], [7.645, 9.496, 24.466], [10.202, 7.724, 21.303], [10.313, 0.748, 23.364], [6.497, 4.247, 24.891], [3.647, 5.997, 22.883], [7.647, 2.499, 24.462], [3.687, 7.747, 24.838], [5.063, 0.749, 23.367], [6.5, 0.75, 24.891], [1.247, 4.246, 24.897], [4.178, 6.149, 20.574], [7.645, 5.997, 24.468], [1.046, 5.632, 18.661], [3.894, 2.458, 20.779], [1.25, 0.749, 24.891], [1.247, 7.75, 24.901], [6.497, 7.749, 24.894], [9.967, 4.112, 13.34], [4.886, 0.542, 21.175], [10.202, 1.09, 21.23], [5.059, 4.248, 23.366], [8.899, 9.494, 22.883], [4.692, 4.294, 21.243], [7.949, 6.006, 17.169], [0.925, 2.5, 23.078], [5.06, 7.746, 23.367], [4.966, 2.289, 19.115], [5.047, 10.827, 15.691], [7.489, 3.948, 20.607], [2.429, 7.373, 20.703], [6.387, 9.909, 14.477], [7.376, 4.897, 15.113], [1.59, 10.321, 13.399], [2.892, 3.93, 17.414], [5.829, 9.284, 11.932], [10.067, 7.3, 17.054], [4.122, 0.968, 13.957], [3.075, 3.309, 14.484], [1.727, 0.481, 15.713], [9.101, 6.232, 19.553], [3.897, 9.643, 18.989], [6.279, 0.641, 17.271], [8.633, 1.361, 17.155], [3.465, 5.024, 10.781], [5.498, 7.397, 17.344], [1.397, 5.431, 13.94], [5.303, 5.062, 16.534], [9.403, 6.461, 14.669], [7.766, 7.966, 20.897], [2.469, 6.894, 12.308]]}, "run_times": ["melt and quench of 2 cells with the learned potential PET-MAD, 64 runs (164 atoms): 2,915 to 5,634 s each on 4 vCPUs (AMD EPYC, Intel Xeon).", "r²SCAN relaxation, 128 runs (164 atoms): 361 to 2,056 s each on 16 vCPUs (AMD EPYC, Intel Xeon).", "HSE06 single point, 4 runs (164 atoms): 862 to 1,192 s each on 16 vCPUs (AMD EPYC)."]}